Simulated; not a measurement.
{"formula": "KMn4(PO4)3", "space_group": "Pnma", "property": "magnetic ground state among collinear orders", "method": {"name": "r²SCAN+U (U = 1.7 eV on Mn)", "program": "dft", "known_error": "On oxides and halides with a U in our tests, it told rightly whether a magnet has a net moment or is an antiferromagnet in 158 of 184, missed measured ordered moments by 0.3 μB on average, and gave an order to 10 of 11 that really have none. Its competing phases and elements may have used any of our builds. Put on one zero, their energies agreed within 0.13 meV per atom in nine of ten, but about one magnetic run in fifty ended in another state."}, "notes": ["The moments are spins alone, and a site's is that within a sphere whose radius is about 0.4 of its atom's shortest bond.", "A label such as Mn1 counts that element's sites, in the structure's order.", "In our tests on oxides of divalent Mn or Ni, the gap in r²SCAN with a U was mostly too narrow, by up to 1.8 eV."], "caution": "Some of these results are doubtful; see the notes after them.", "structure": {"cell": {"a": 10.022, "b": 6.557, "c": 16.155}, "sites": [["K", "4c", 0.2414, 0.25, 0.2142], ["Mn", "4c", 0.0737, 0.25, 0.6262], ["Mn", "4c", 0.4646, 0.25, 0.6325], ["Mn", "8d", 0.245, 0.5007, 0.4484], ["P", "4c", 0.0249, 0.25, 0.06], ["P", "4c", 0.2964, 0.25, 0.7777], ["P", "4c", 0.4499, 0.25, 0.0528], ["O", "4c", 0.1045, 0.25, 0.4473], ["O", "4c", 0.1145, 0.25, 0.9795], ["O", "4c", 0.256, 0.25, 0.6854], ["O", "4c", 0.3769, 0.25, 0.4717], ["O", "4c", 0.4023, 0.25, 0.9597], ["O", "4c", 0.4516, 0.25, 0.7708], ["O", "8d", 0.0531, 0.0593, 0.1102], ["O", "8d", 0.1079, 0.5579, 0.5918], ["O", "8d", 0.2446, 0.0593, 0.8223]], "relaxed_in": "r²SCAN+U (U = 1.7 eV on Mn)", "starting_structure": "a calculated one from the Materials Project"}, "values": {"magnetic_order": "antiferromagnetic", "kind_of_order_is_decided_in_this_method": true, "net_moment_μB_per_formula_unit": 0.0, "site_moments_μB": {"Mn1": [4.15, -4.15], "Mn2": [4.18, -4.18], "Mn3": [4.18, -4.18], "O1": [0.04, -0.04], "O2": [0.05, -0.05], "O4": [0.03, -0.03], "O9": [0.03, -0.03]}, "list_of_orders": [{"order": "the ground state's order (spins opposed in none of the Mn3–Mn3 pairs at 3.27 Å, none at 3.29 Å, none of the Mn2–Mn3 pairs at 3.58 Å, all of the Mn1–Mn3 pairs at 3.78 Å, all of the Mn1–Mn2 pairs at 3.92 Å and all at 4.05 Å)", "energy_meV_per_magnetic_atom": -9.5}, {"order": "spins opposed in all of the Mn3–Mn3 pairs at 3.27 Å, none at 3.29 Å, half of the Mn2–Mn3 pairs at 3.58 Å, half of the Mn1–Mn3 pairs at 3.78 Å, all of the Mn1–Mn2 pairs at 3.92 Å and all at 4.05 Å", "energy_meV_per_magnetic_atom": -8.4}, {"order": "spins opposed in none of the Mn3–Mn3 pairs at 3.27 Å, none at 3.29 Å, 1/4 of the Mn2–Mn3 pairs at 3.58 Å, 3/4 of the Mn1–Mn3 pairs at 3.78 Å, all of the Mn1–Mn2 pairs at 3.92 Å and all at 4.05 Å", "energy_meV_per_magnetic_atom": -8.3}, {"order": "parallel spins", "energy_meV_per_magnetic_atom": 0}]}, "ground_state": {"method": "r²SCAN+U", "program": "dft", "energy_above_hull_meV_per_atom": 0}, "notes_on_the_results": {"notes": ["By their coarse meshes of k-points, the list's energies can be several meV off.", "Spins are parallel out to 3.73 Å, and opposed in all of the Mn1–Mn3 pairs at 3.78 Å and in all of the Mn1–Mn2 pairs at 3.92 Å. The pairs that O bridges at over 140° are Mn–O–Mn at 4.05 Å (140°), all opposed.", "This is the lowest state found from 85 collinear starts. The list's distances and energies, per Mn, are from rougher runs with fewer k-points, on the structure relaxed from parallel spins. With the full k-points, and relaxed only where that promised a gain, this state lies 9.5 meV per Mn below parallel spins. Relaxing this order promised next to no gain, so its structure is the one to which the parallel start relaxed. The list leaves out further states, from −7.7 up."]}}